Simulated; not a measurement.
{"material": "BePd on InGaAs₂(001)", "family": "metallic compounds on III–V and II–VI semiconductors", "design": {"semiconductor": "InGaAs2", "face": "(001)", "contact": "BePd"}, "name": "BePd on InGaAs₂(001)", "semiconductor": "InGaAs2", "semiconductor_face": "(001)", "contact": "BePd", "contact_structure": "relaxed from COD 9008808", "contact_space_group": "Pm-3m", "spin": "none, so any magnetic order is left out", "terminating_element": null, "segregated_element": null, "method": "Periodic cells of alternating semiconductor and contact, each with two interfaces and its own orientation of the contact, which takes the strain. The learned potential PET-MAD chose each cell's endings and arrangement. Our DFT code then relaxed all but the semiconductor's middle in r²SCAN (PAW, 480 eV). A barrier joins r²SCAN's Fermi level to the bulk's HSE06 band edges through the electrostatic potential in that middle, with spin–orbit coupling in the valence edge. It and the interface energy are means of the cell's two interfaces. The interface energy is against the bulk semiconductor and the strained contact, whose strain energy is the learned potential's, at the chemical potentials given, and against the pure element for any added atoms. A relaxation has settled once its forces are under 0.12 eV/Å and the next step promises under 0.03 eV, or once they are under 0.35 eV/Å and two steps have gained under 0.03 eV.", "check_against_measurements": {"summary": "This method failed its comparison with measurements on such contacts. Against 47 published barriers of cleanly laid contacts on III–V crystals, nearly all pure metals and two on an antimony-covered face, it was 0.30 eV off (root mean square), and 0.19 eV too low on average. The difference between two contacts on one crystal was 0.22 eV off, which is worse than the 0.17 eV of predicting none, though the difference between two semiconductors under one metal did beat that. These compounds, the ordered alloys and interface energies are unchecked. So these values are this method's, and aren't known to be a real contact's.", "properties": {}}, "notes": ["arsenic's chemical potential is against its layers as r²SCAN relaxed them, which lie much further apart than in grey arsenic", "every interface is clean and at 0 K; the search lets the outer 3 to 4 Å of each crystal mix, which for a reactive metal can take up most or all of the contact, as that may be only 11 Å thick", "the search is short and can miss the lowest arrangement, and the barriers have no image lowering or band bending", "the k-mesh is shifted to leave out the zone's centre, so states at a band's very edge aren't sampled; a negative barrier means that the Fermi level lies in the band, and its size is rough", "VASP supplied the band edges' small steps from the k-mesh to the true extrema, and the spin–orbit shift", "InGaAs₂ is an ordered crystal, which stands for the alloy with equal parts"], "caution": "Some of these results are doubtful; see the notes after them.", "electron_barrier_eV": 0.02, "hole_barrier_eV": 0.5, "hse06_band_gap_eV": 0.52, "interface_energy_J_per_m2": 0.8, "values_are": "means over the cells", "cells_without_a_result": 0, "barrier_standard_error_eV": 0.08, "barrier_standard_error_is": "from the 0.14 eV by which such a contact's cells usually scatter", "chemical_potentials_against_the_elements_eV": {"In": -0.53, "Ga": -0.53, "As": -0.26, "Be": -0.58, "Pd": -0.58}, "cells": [{"contact_face": "(100)", "contact_strains_percent": [-1.5, -1.5], "area_angstrom2": 69.0, "formula": "As41Be36Ga20In25Pd45", "electron_barrier_eV": 0.14, "hole_barrier_eV": 0.38, "interface_energy_J_per_m2": 0.63, "rough_electron_barriers_at_the_semiconductors_upper_and_lower_faces_from_the_field_in_its_middle_eV": [0.0, 0.28], "k_mesh": [4, 4, 1], "largest_force_eV_per_angstrom": 0.039, "relaxation_settled": true, "thickest_mixed_layer_angstrom": 0.0, "contact_atoms": 81, "contact_atoms_over_3.6_angstrom_from_the_semiconductors": 55, "structure_from_the_learned_potential": {"lattice_angstrom": [[8.308, 0.0, 0.0], [0.0, 8.308, 0.0], [-3.492, -0.134, 45.625]], "species": ["Pd", "Pd", "Pd", "Pd", "Pd", "Pd", "Pd", "Pd", "Pd", "Be", "Be", "Be", "Be", "Be", "Be", "Be", "Be", "Be", "Pd", "Pd", "Pd", "Pd", "Pd", "Pd", "Pd", "Pd", "Pd", "As", "In", "In", "In", "In", "As", "As", "As", "As", "Ga", "Ga", "Ga", "Ga", "As", "As", "As", "As", "In", "In", "In", "In", "As", "As", "As", "As", "Ga", "Ga", "Ga", "Ga", "As", "As", "As", "As", "In", "In", "In", "In", "As", "As", "As", "As", "Ga", "Ga", "Ga", "Ga", "As", "As", "As", "As", "In", "In", "In", "In", "As", "As", "As", "As", "Ga", "Ga", "Ga", "Ga", "As", "As", "As", "As", "In", "In", "In", "In", "As", "As", "As", "As", "Ga", "Ga", "Ga", "Ga", "As", "As", "As", "As", "In", "In", "In", "In", "In", "Pd", "Pd", "Pd", "Pd", "Pd", "Pd", "Pd", "Pd", "Pd", "Be", "Be", "Be", "Be", "Be", "Be", "Be", "Be", "Be", "Pd", "Pd", "Pd", "Pd", "Pd", "Pd", "Pd", "Pd", "Pd", "Be", "Be", "Be", "Be", "Be", "Be", "Be", "Be", "Be", "Pd", "Pd", "Pd", "Pd", "Pd", "Pd", "Pd", "Pd", "Pd", "Be", "Be", "Be", "Be", "Be", "Be", "Be", "Be", "Be"], "cartesian_positions_angstrom": [[2.102, 6.92, -19.97], [2.103, 1.403, -19.969], [7.649, 1.397, -19.963], [7.648, 6.928, -19.964], [4.892, 6.922, -19.945], [4.892, 1.402, -19.944], [7.639, 4.162, -19.93], [4.884, 4.162, -19.909], [2.106, 4.161, -19.895], [3.506, 0.009, -18.545], [0.688, 0.008, -18.479], [0.649, 5.49, -18.422], [0.648, 2.836, -18.42], [3.52, 5.518, -18.412], [3.52, 2.806, -18.412], [6.291, 0.008, -18.417], [6.306, 2.82, -18.398], [6.306, 5.505, -18.398], [2.099, 6.934, -17.185], [2.098, 1.39, -17.184], [4.881, 6.943, -17.096], [4.883, 1.379, -17.095], [7.647, 1.397, -17.086], [7.647, 6.928, -17.086], [2.094, 4.162, -17.036], [4.902, 4.162, -16.978], [7.626, 4.162, -16.929], [3.402, 0.008, -15.573], [6.197, 2.509, -14.95], [6.195, 5.814, -14.949], [2.068, 2.608, -14.761], [2.068, 5.717, -14.761], [8.256, 2.127, -13.281], [8.255, 6.195, -13.281], [4.19, 2.179, -13.2], [4.19, 6.147, -13.2], [8.298, 0.008, -11.931], [4.167, 0.009, -11.918], [8.282, 4.161, -11.837], [4.191, 4.162, -11.736], [2.075, 8.313, -10.55], [6.238, 0.004, -10.526], [2.06, 4.158, -10.47], [6.261, 4.158, -10.412], [2.071, 6.254, -8.904], [2.071, 2.063, -8.904], [6.236, 6.266, -8.876], [6.237, 2.05, -8.875], [0.006, 6.243, -7.283], [8.315, 2.067, -7.283], [4.148, 6.24, -7.292], [4.148, 2.07, -7.292], [0.0, 0.0, -5.92], [8.308, 4.154, -5.92], [4.154, 0.0, -5.92], [4.154, 4.154, -5.92], [6.231, 8.308, -4.557], [6.231, 4.154, -4.557], [2.077, 0.0, -4.557], [2.077, 4.154, -4.557], [6.231, 6.231, -2.96], [6.231, 2.077, -2.96], [2.077, 6.231, -2.96], [2.077, 2.077, -2.96], [0.0, 6.231, -1.363], [8.308, 2.077, -1.363], [4.154, 6.231, -1.363], [4.154, 2.077, -1.363], [0.0, 0.0, 0.0], [8.308, 4.154, 0.0], [4.154, 0.0, 0.0], [4.154, 4.154, 0.0], [6.231, 8.308, 1.363], [6.231, 4.154, 1.363], [2.077, 0.0, 1.363], [2.077, 4.154, 1.363], [6.231, 6.231, 2.96], [6.231, 2.077, 2.96], [2.077, 6.231, 2.96], [2.077, 2.077, 2.96], [0.0, 6.231, 4.557], [8.308, 2.077, 4.557], [4.154, 6.231, 4.557], [4.154, 2.077, 4.557], [0.0, 0.0, 5.92], [8.308, 4.154, 5.92], [4.154, 0.0, 5.92], [4.154, 4.154, 5.92], [6.238, 8.301, 7.291], [6.236, 4.15, 7.294], [2.07, -0.006, 7.291], [2.073, 4.15, 7.294], [6.246, 2.068, 8.884], [2.057, 2.07, 8.884], [6.247, 6.228, 8.889], [2.057, 6.229, 8.889], [4.152, 2.059, 10.459], [4.152, 6.214, 10.466], [8.306, 2.076, 10.517], [8.306, 6.224, 10.526], [4.155, 4.132, 11.8], [4.153, 8.291, 11.807], [0.0, 0.002, 11.88], [-0.003, 4.146, 11.898], [2.125, 4.125, 13.223], [6.182, 4.13, 13.227], [6.198, -0.001, 13.301], [2.109, 8.301, 13.306], [5.725, 6.103, 14.897], [2.576, 6.093, 14.898], [2.552, 2.175, 14.943], [5.756, 2.177, 14.945], [-0.002, 8.193, 15.297], [4.16, 4.028, 16.917], [1.396, 4.036, 17.019], [6.923, 4.034, 17.024], [4.157, 1.28, 17.041], [4.155, 6.78, 17.057], [6.934, 1.279, 17.194], [1.38, 1.28, 17.193], [6.933, 6.785, 17.199], [1.379, 6.788, 17.198], [2.798, 2.715, 18.397], [5.515, 2.714, 18.398], [2.794, 5.352, 18.404], [5.518, 5.352, 18.406], [0.002, 2.728, 18.434], [0.003, 5.344, 18.448], [5.509, 8.19, 18.448], [2.804, 8.191, 18.449], [0.001, 8.19, 18.562], [4.157, 6.792, 19.918], [4.157, 1.272, 19.92], [4.157, 4.031, 19.923], [1.392, 4.031, 19.958], [6.923, 4.031, 19.963], [6.922, 1.272, 19.985], [1.392, 1.272, 19.983], [6.922, 6.792, 19.985], [1.391, 6.792, 19.984], [2.78, 5.41, 21.376], [2.78, 2.653, 21.377], [2.781, 8.187, 21.358], [0.002, 5.406, 21.382], [0.002, 2.656, 21.382], [0.002, 8.187, 21.371], [5.535, 5.408, 21.378], [5.535, 2.655, 21.379], [5.534, 8.187, 21.359], [1.388, 4.03, 22.832], [1.388, 1.261, 22.824], [1.388, 6.8, 22.823], [6.927, 4.03, 22.847], [6.927, 1.262, 22.822], [6.927, 6.799, 22.821], [4.157, 4.03, 22.815], [4.157, 1.261, 22.798], [4.157, 6.8, 22.794], [2.772, 5.411, 24.25], [2.772, 2.65, 24.251], [2.774, 8.184, 24.257], [0.008, 5.407, 24.274], [0.008, 2.653, 24.275], [0.008, 8.184, 24.272], [5.536, 5.407, 24.257], [5.536, 2.654, 24.258], [5.537, 8.184, 24.255]]}, "structure_relaxed_in_r2scan": {"lattice_angstrom": [[8.308, 0.0, 0.0], [0.0, 8.308, 0.0], [-3.504, -0.129, 45.618]], "species": ["Pd", "Pd", "Pd", "Pd", "Pd", "Pd", "Pd", "Pd", "Pd", "Be", "Be", "Be", "Be", "Be", "Be", "Be", "Be", "Be", "Pd", "Pd", "Pd", "Pd", "Pd", "Pd", "Pd", "Pd", "Pd", "As", "In", "In", "In", "In", "As", "As", "As", "As", "Ga", "Ga", "Ga", "Ga", "As", "As", "As", "As", "In", "In", "In", "In", "As", "As", "As", "As", "Ga", "Ga", "Ga", "Ga", "As", "As", "As", "As", "In", "In", "In", "In", "As", "As", "As", "As", "Ga", "Ga", "Ga", "Ga", "As", "As", "As", "As", "In", "In", "In", "In", "As", "As", "As", "As", "Ga", "Ga", "Ga", "Ga", "As", "As", "As", "As", "In", "In", "In", "In", "As", "As", "As", "As", "Ga", "Ga", "Ga", "Ga", "As", "As", "As", "As", "In", "In", "In", "In", "In", "Pd", "Pd", "Pd", "Pd", "Pd", "Pd", "Pd", "Pd", "Pd", "Be", "Be", "Be", "Be", "Be", "Be", "Be", "Be", "Be", "Pd", "Pd", "Pd", "Pd", "Pd", "Pd", "Pd", "Pd", "Pd", "Be", "Be", "Be", "Be", "Be", "Be", "Be", "Be", "Be", "Pd", "Pd", "Pd", "Pd", "Pd", "Pd", "Pd", "Pd", "Pd", "Be", "Be", "Be", "Be", "Be", "Be", "Be", "Be", "Be"], "cartesian_positions_angstrom": [[2.113, 6.92, -19.976], [2.112, 1.401, -19.976], [7.663, 1.392, -19.971], [7.663, 6.93, -19.974], [4.902, 6.923, -19.969], [4.901, 1.399, -19.968], [7.652, 4.161, -19.915], [4.893, 4.161, -19.893], [2.12, 4.161, -19.89], [3.526, 0.007, -18.533], [0.694, 0.006, -18.464], [0.649, 5.483, -18.396], [0.65, 2.839, -18.396], [3.532, 5.525, -18.415], [3.534, 2.797, -18.414], [6.316, 0.007, -18.421], [6.345, 2.814, -18.38], [6.346, 5.508, -18.383], [2.112, 6.933, -17.206], [2.112, 1.387, -17.207], [4.911, 6.939, -17.146], [4.911, 1.384, -17.145], [7.667, 1.39, -17.088], [7.666, 6.932, -17.089], [2.108, 4.16, -17.055], [4.926, 4.162, -17.026], [7.636, 4.161, -16.901], [3.449, 0.006, -15.591], [6.182, 2.475, -14.979], [6.183, 5.843, -14.979], [2.019, 2.572, -14.787], [2.022, 5.746, -14.786], [8.218, 2.119, -13.258], [8.22, 6.198, -13.259], [4.171, 2.176, -13.209], [4.172, 6.141, -13.208], [8.28, 0.004, -11.923], [4.158, 0.004, -11.932], [8.256, 4.158, -11.83], [4.179, 4.158, -11.748], [2.066, 8.311, -10.556], [6.219, 0.003, -10.522], [2.045, 4.157, -10.475], [6.24, 4.157, -10.401], [2.064, 6.253, -8.909], [2.064, 2.061, -8.909], [6.229, 6.267, -8.872], [6.23, 2.047, -8.872], [0.003, 6.242, -7.282], [8.312, 2.068, -7.282], [4.138, 6.24, -7.29], [4.139, 2.07, -7.29], [0.0, 0.0, -5.92], [8.308, 4.154, -5.92], [4.154, 0.0, -5.92], [4.154, 4.154, -5.92], [6.231, 8.308, -4.557], [6.231, 4.154, -4.557], [2.077, 0.0, -4.557], [2.077, 4.154, -4.557], [6.231, 6.231, -2.96], [6.231, 2.077, -2.96], [2.077, 6.231, -2.96], [2.077, 2.077, -2.96], [0.0, 6.231, -1.363], [8.308, 2.077, -1.363], [4.154, 6.231, -1.363], [4.154, 2.077, -1.363], [0.0, 0.0, 0.0], [8.308, 4.154, 0.0], [4.154, 0.0, 0.0], [4.154, 4.154, 0.0], [6.231, 8.308, 1.363], [6.231, 4.154, 1.363], [2.077, 0.0, 1.363], [2.077, 4.154, 1.363], [6.231, 6.231, 2.96], [6.231, 2.077, 2.96], [2.077, 6.231, 2.96], [2.077, 2.077, 2.96], [0.0, 6.231, 4.557], [8.308, 2.077, 4.557], [4.154, 6.231, 4.557], [4.154, 2.077, 4.557], [0.0, 0.0, 5.92], [8.308, 4.154, 5.92], [4.154, 0.0, 5.92], [4.154, 4.154, 5.92], [6.237, 8.302, 7.289], [6.234, 4.152, 7.289], [2.071, -0.006, 7.29], [2.074, 4.152, 7.289], [6.247, 2.071, 8.884], [2.061, 2.072, 8.884], [6.247, 6.227, 8.891], [2.06, 6.227, 8.892], [4.154, 2.058, 10.461], [4.154, 6.214, 10.471], [8.308, 2.085, 10.51], [8.308, 6.219, 10.523], [4.155, 4.129, 11.818], [4.153, 8.292, 11.819], [0.003, 0.005, 11.872], [0.0, 4.146, 11.905], [2.115, 4.124, 13.226], [6.195, 4.128, 13.227], [6.204, 0.004, 13.302], [2.106, 8.306, 13.304], [5.778, 6.094, 14.94], [2.534, 6.083, 14.945], [2.517, 2.18, 14.985], [5.799, 2.182, 14.984], [0.001, 8.19, 15.345], [4.156, 4.024, 16.92], [1.395, 4.039, 17.014], [6.914, 4.037, 17.025], [4.158, 1.286, 17.062], [4.157, 6.778, 17.07], [6.939, 1.29, 17.236], [1.373, 1.288, 17.233], [6.938, 6.781, 17.244], [1.372, 6.785, 17.243], [2.797, 2.725, 18.385], [5.513, 2.721, 18.391], [2.797, 5.34, 18.387], [5.511, 5.344, 18.392], [0.004, 2.751, 18.427], [0.003, 5.321, 18.441], [5.508, 8.19, 18.44], [2.808, 8.192, 18.432], [-0.001, 8.195, 18.577], [4.156, 6.796, 19.91], [4.157, 1.272, 19.91], [4.156, 4.033, 19.899], [1.391, 4.034, 19.962], [6.921, 4.034, 19.971], [6.923, 1.275, 20.001], [1.392, 1.273, 19.996], [6.922, 6.793, 20.002], [1.39, 6.795, 19.998], [2.781, 5.404, 21.359], [2.784, 2.661, 21.359], [2.781, 8.189, 21.335], [0.005, 5.399, 21.373], [0.004, 2.665, 21.372], [-0.004, 8.189, 21.369], [5.53, 5.403, 21.359], [5.528, 2.66, 21.36], [5.538, 8.19, 21.34], [1.389, 4.032, 22.855], [1.387, 1.264, 22.812], [1.387, 6.801, 22.81], [6.927, 4.033, 22.865], [6.925, 1.266, 22.82], [6.925, 6.798, 22.818], [4.159, 4.033, 22.799], [4.157, 1.26, 22.778], [4.157, 6.805, 22.772], [2.787, 5.408, 24.266], [2.788, 2.657, 24.268], [2.77, 8.186, 24.262], [0.008, 5.414, 24.292], [0.008, 2.651, 24.294], [0.002, 8.186, 24.29], [5.521, 5.402, 24.271], [5.522, 2.663, 24.272], [5.546, 8.188, 24.264]]}}, {"contact_face": "(110)", "contact_strains_percent": [4.4, -1.5], "area_angstrom2": 69.0, "formula": "As40Be35Ga20In16Pd42", "electron_barrier_eV": -0.04, "hole_barrier_eV": 0.56, "interface_energy_J_per_m2": 1.04, "k_mesh": [4, 4, 1], "largest_force_eV_per_angstrom": 0.094, "relaxation_settled": true, "thickest_mixed_layer_angstrom": 0.0, "contact_atoms": 77, "contact_atoms_over_3.6_angstrom_from_the_semiconductors": 50, "structure_from_the_learned_potential": {"lattice_angstrom": [[8.308, 0.0, 0.0], [0.0, 8.308, 0.0], [-2.09, -4.15, 40.883]], "species": ["Pd", "Pd", "Pd", "Pd", "Be", "Be", "Be", "Be", "Be", "Be", "Pd", "Pd", "Pd", "Pd", "Pd", "Pd", "Be", "Pd", "Pd", "As", "As", "As", "As", "Ga", "Ga", "Ga", "Ga", "As", "As", "As", "As", "In", "In", "In", "In", "As", "As", "As", "As", "Ga", "Ga", "Ga", "Ga", "As", "As", "As", "As", "In", "In", "In", "In", "As", "As", "As", "As", "Ga", "Ga", "Ga", "Ga", "As", "As", "As", "As", "In", "In", "In", "In", "As", "As", "As", "As", "Ga", "Ga", "Ga", "Ga", "As", "As", "As", "As", "In", "In", "In", "In", "As", "As", "As", "As", "Ga", "Ga", "Ga", "Ga", "As", "As", "As", "As", "Be", "Be", "Be", "Be", "Pd", "Pd", "Pd", "Pd", "Pd", "Pd", "Be", "Be", "Be", "Be", "Pd", "Pd", "Be", "Pd", "Pd", "Be", "Pd", "Pd", "Pd", "Be", "Pd", "Be", "Pd", "Be", "Pd", "Be", "Pd", "Be", "Pd", "Be", "Pd", "Be", "Pd", "Be", "Pd", "Be", "Pd", "Be", "Pd", "Be", "Pd", "Be", "Pd", "Be", "Pd", "Be", "Pd", "Be", "Pd", "Be", "Pd", "Be", "Pd", "Be"], "cartesian_positions_angstrom": [[0.02, 2.764, -16.42], [0.02, 5.542, -16.418], [4.2, 8.306, -16.396], [0.044, 8.307, -16.374], [6.253, 4.153, -16.335], [2.095, 4.152, -16.331], [2.098, 6.975, -16.33], [2.098, 1.33, -16.33], [6.267, 6.976, -16.332], [6.266, 1.329, -16.333], [4.173, 5.543, -16.285], [4.173, 2.763, -16.285], [6.305, 2.706, -14.496], [6.303, 5.6, -14.497], [2.031, 2.703, -14.493], [2.033, 5.6, -14.494], [0.011, 4.153, -14.498], [2.207, 8.306, -14.473], [6.248, 8.307, -14.476], [4.168, 6.157, -13.364], [4.168, 2.159, -13.363], [0.011, 6.145, -13.161], [0.012, 2.168, -13.157], [4.164, 8.312, -12.047], [4.146, 4.159, -11.85], [0.007, 8.31, -11.826], [8.303, 4.158, -11.624], [2.128, 8.311, -10.561], [6.196, 8.312, -10.559], [6.18, 4.158, -10.417], [2.119, 4.158, -10.414], [6.221, 2.047, -8.879], [6.221, 6.27, -8.879], [2.087, 2.045, -8.879], [2.088, 6.272, -8.878], [0.0, 6.247, -7.296], [8.308, 2.062, -7.296], [4.155, 6.249, -7.276], [4.154, 2.06, -7.276], [0.0, 0.0, -5.92], [8.308, 4.154, -5.92], [4.154, 0.0, -5.92], [4.154, 4.154, -5.92], [6.231, 8.308, -4.557], [6.231, 4.154, -4.557], [2.077, 0.0, -4.557], [2.077, 4.154, -4.557], [6.231, 6.231, -2.96], [6.231, 2.077, -2.96], [2.077, 6.231, -2.96], [2.077, 2.077, -2.96], [0.0, 6.231, -1.363], [8.308, 2.077, -1.363], [4.154, 6.231, -1.363], [4.154, 2.077, -1.363], [0.0, 0.0, 0.0], [8.308, 4.154, 0.0], [4.154, 0.0, 0.0], [4.154, 4.154, 0.0], [6.231, 8.308, 1.363], [6.231, 4.154, 1.363], [2.077, 0.0, 1.363], [2.077, 4.154, 1.363], [6.231, 6.231, 2.96], [6.231, 2.077, 2.96], [2.077, 6.231, 2.96], [2.077, 2.077, 2.96], [0.0, 6.231, 4.557], [8.308, 2.077, 4.557], [4.154, 6.231, 4.557], [4.154, 2.077, 4.557], [0.0, 0.0, 5.92], [8.308, 4.154, 5.92], [4.154, 0.0, 5.92], [4.154, 4.154, 5.92], [6.232, 8.305, 7.272], [6.232, 4.15, 7.314], [2.078, -0.003, 7.272], [2.077, 4.151, 7.314], [2.075, 2.052, 8.881], [6.228, 6.251, 8.878], [2.074, 6.251, 8.879], [6.229, 2.051, 8.882], [-0.003, 6.286, 10.493], [-0.001, 2.003, 10.495], [4.152, 6.286, 10.492], [4.152, 2.006, 10.496], [0.001, 4.144, 11.693], [4.156, 4.146, 11.694], [4.157, 8.297, 11.975], [0.003, 8.296, 11.976], [6.231, 4.156, 13.106], [2.076, 4.162, 13.106], [6.227, 0.001, 13.562], [2.074, 8.3, 13.562], [2.07, 5.818, 14.625], [6.224, 2.515, 14.636], [6.228, 5.804, 14.633], [2.074, 2.533, 14.652], [4.154, 4.159, 14.734], [0.001, 4.164, 14.735], [0.003, 1.351, 14.798], [8.3, 6.974, 14.798], [4.145, 1.346, 14.798], [4.153, 6.969, 14.798], [4.154, 2.77, 16.627], [0.001, 2.771, 16.628], [4.155, 5.552, 16.628], [0.0, 5.554, 16.628], [2.079, 4.164, 16.663], [6.233, 4.161, 16.658], [-0.001, 0.009, 16.716], [2.078, 6.93, 16.733], [6.232, 1.391, 16.73], [4.151, 0.007, 16.716], [6.232, 6.931, 16.732], [2.078, 1.394, 16.737], [0.007, 1.393, 18.664], [2.082, 0.006, 18.685], [4.158, 1.393, 18.663], [6.236, 0.007, 18.68], [0.006, 4.162, 18.62], [2.081, 2.781, 18.63], [4.157, 4.162, 18.62], [6.236, 2.774, 18.611], [0.007, 6.931, 18.662], [2.081, 5.544, 18.63], [4.157, 6.93, 18.663], [6.235, 5.547, 18.611], [6.24, 1.396, 20.628], [0.006, 0.006, 20.627], [2.085, 1.392, 20.636], [4.162, 0.006, 20.626], [6.241, 4.16, 20.586], [0.011, 2.78, 20.601], [2.087, 4.16, 20.61], [4.159, 2.78, 20.6], [6.24, 6.925, 20.627], [0.01, 5.54, 20.601], [2.085, 6.929, 20.636], [4.16, 5.54, 20.6], [4.15, 1.396, 22.587], [6.241, 0.005, 22.59], [0.023, 1.396, 22.587], [2.086, 0.005, 22.681], [4.169, 4.158, 22.548], [6.246, 2.822, 22.581], [0.024, 4.158, 22.551], [2.09, 2.753, 22.639], [4.15, 6.922, 22.586], [6.246, 5.495, 22.579], [0.023, 6.922, 22.587], [2.091, 5.563, 22.64]]}, "structure_relaxed_in_r2scan": {"lattice_angstrom": [[8.308, 0.0, 0.0], [0.0, 8.308, 0.0], [-2.089, -4.146, 40.864]], "species": ["Pd", "Pd", "Pd", "Pd", "Be", "Be", "Be", "Be", "Be", "Be", "Pd", "Pd", "Pd", "Pd", "Pd", "Pd", "Be", "Pd", "Pd", "As", "As", "As", "As", "Ga", "Ga", "Ga", "Ga", "As", "As", "As", "As", "In", "In", "In", "In", "As", "As", "As", "As", "Ga", "Ga", "Ga", "Ga", "As", "As", "As", "As", "In", "In", "In", "In", "As", "As", "As", "As", "Ga", "Ga", "Ga", "Ga", "As", "As", "As", "As", "In", "In", "In", "In", "As", "As", "As", "As", "Ga", "Ga", "Ga", "Ga", "As", "As", "As", "As", "In", "In", "In", "In", "As", "As", "As", "As", "Ga", "Ga", "Ga", "Ga", "As", "As", "As", "As", "Be", "Be", "Be", "Be", "Pd", "Pd", "Pd", "Pd", "Pd", "Pd", "Be", "Be", "Be", "Be", "Pd", "Pd", "Be", "Pd", "Pd", "Be", "Pd", "Pd", "Pd", "Be", "Pd", "Be", "Pd", "Be", "Pd", "Be", "Pd", "Be", "Pd", "Be", "Pd", "Be", "Pd", "Be", "Pd", "Be", "Pd", "Be", "Pd", "Be", "Pd", "Be", "Pd", "Be", "Pd", "Be", "Pd", "Be", "Pd", "Be", "Pd", "Be", "Pd", "Be"], "cartesian_positions_angstrom": [[0.019, 2.767, -16.432], [0.019, 5.537, -16.431], [4.195, 8.306, -16.433], [0.038, 8.306, -16.354], [6.248, 4.152, -16.371], [2.103, 4.152, -16.369], [2.1, 6.972, -16.351], [2.102, 1.331, -16.351], [6.265, 6.971, -16.352], [6.264, 1.332, -16.352], [4.172, 5.537, -16.279], [4.172, 2.767, -16.278], [6.329, 2.707, -14.524], [6.327, 5.595, -14.524], [2.009, 2.704, -14.522], [2.009, 5.598, -14.522], [0.016, 4.153, -14.504], [2.241, 8.305, -14.496], [6.176, 8.305, -14.498], [4.17, 6.203, -13.399], [4.171, 2.114, -13.397], [0.013, 6.191, -13.172], [0.013, 2.12, -13.168], [4.17, 8.312, -12.049], [4.151, 4.158, -11.923], [0.012, 8.309, -11.812], [8.308, 4.157, -11.661], [2.14, 8.311, -10.54], [6.193, 8.311, -10.538], [6.174, 4.157, -10.44], [2.132, 4.157, -10.438], [6.224, 2.054, -8.887], [6.224, 6.259, -8.887], [2.091, 2.052, -8.887], [2.091, 6.261, -8.887], [0.003, 6.238, -7.295], [8.311, 2.071, -7.295], [4.157, 6.24, -7.278], [4.157, 2.068, -7.278], [0.0, 0.0, -5.92], [8.308, 4.154, -5.92], [4.154, 0.0, -5.92], [4.154, 4.154, -5.92], [6.231, 8.308, -4.557], [6.231, 4.154, -4.557], [2.077, 0.0, -4.557], [2.077, 4.154, -4.557], [6.231, 6.231, -2.96], [6.231, 2.077, -2.96], [2.077, 6.231, -2.96], [2.077, 2.077, -2.96], [0.0, 6.231, -1.363], [8.308, 2.077, -1.363], [4.154, 6.231, -1.363], [4.154, 2.077, -1.363], [0.0, 0.0, 0.0], [8.308, 4.154, 0.0], [4.154, 0.0, 0.0], [4.154, 4.154, 0.0], [6.231, 8.308, 1.363], [6.231, 4.154, 1.363], [2.077, 0.0, 1.363], [2.077, 4.154, 1.363], [6.231, 6.231, 2.96], [6.231, 2.077, 2.96], [2.077, 6.231, 2.96], [2.077, 2.077, 2.96], [0.0, 6.231, 4.557], [8.308, 2.077, 4.557], [4.154, 6.231, 4.557], [4.154, 2.077, 4.557], [0.0, 0.0, 5.92], [8.308, 4.154, 5.92], [4.154, 0.0, 5.92], [4.154, 4.154, 5.92], [6.231, 8.307, 7.271], [6.231, 4.153, 7.302], [2.076, -0.002, 7.271], [2.076, 4.153, 7.3], [2.074, 2.055, 8.894], [6.228, 6.252, 8.894], [2.074, 6.25, 8.894], [6.229, 2.054, 8.896], [-0.003, 6.295, 10.5], [-0.002, 2.008, 10.5], [4.151, 6.295, 10.5], [4.15, 2.009, 10.5], [-0.002, 4.152, 11.716], [4.152, 4.152, 11.716], [4.155, 8.305, 12.024], [-0.002, 8.305, 12.025], [6.228, 4.154, 13.113], [2.073, 4.166, 13.11], [6.228, 0.009, 13.565], [2.076, 8.309, 13.574], [2.078, 5.844, 14.596], [6.233, 2.463, 14.587], [6.232, 5.838, 14.597], [2.078, 2.501, 14.616], [4.151, 4.16, 14.791], [-0.002, 4.159, 14.792], [0.014, 1.373, 14.827], [8.306, 6.946, 14.826], [4.146, 1.373, 14.828], [4.16, 6.946, 14.826], [4.153, 2.755, 16.667], [0.008, 2.754, 16.667], [4.153, 5.566, 16.666], [0.007, 5.566, 16.666], [2.079, 4.162, 16.659], [6.233, 4.159, 16.65], [0.001, 0.006, 16.722], [2.082, 6.933, 16.757], [6.236, 1.386, 16.746], [4.159, 0.006, 16.722], [6.236, 6.934, 16.751], [2.082, 1.389, 16.763], [-0.0, 1.391, 18.675], [2.082, 0.005, 18.671], [4.167, 1.391, 18.675], [6.237, 0.007, 18.673], [0.007, 4.161, 18.605], [2.083, 2.798, 18.642], [4.16, 4.161, 18.605], [6.237, 2.794, 18.619], [0.001, 6.93, 18.674], [2.083, 5.527, 18.641], [4.165, 6.93, 18.674], [6.237, 5.525, 18.62], [6.239, 1.393, 20.627], [0.01, 0.006, 20.636], [2.085, 1.389, 20.614], [4.16, 0.006, 20.636], [6.243, 4.16, 20.59], [0.016, 2.793, 20.582], [2.089, 4.161, 20.619], [4.156, 2.793, 20.581], [6.239, 6.927, 20.627], [0.016, 5.528, 20.582], [2.085, 6.932, 20.615], [4.157, 5.528, 20.581], [4.138, 1.401, 22.57], [6.24, 0.006, 22.564], [0.032, 1.4, 22.571], [2.087, 0.006, 22.666], [4.179, 4.16, 22.534], [6.244, 2.819, 22.577], [0.01, 4.16, 22.536], [2.088, 2.732, 22.612], [4.138, 6.919, 22.571], [6.244, 5.501, 22.576], [0.032, 6.92, 22.571], [2.088, 5.588, 22.613]]}}, {"contact_face": "(100)", "contact_strains_percent": [4.4, 4.4], "area_angstrom2": 69.0, "formula": "As40Be40Ga22In24Pd50", "electron_barrier_eV": -0.03, "hole_barrier_eV": 0.55, "interface_energy_J_per_m2": 0.73, "k_mesh": [4, 4, 1], "largest_force_eV_per_angstrom": 0.08, "relaxation_settled": true, "thickest_mixed_layer_angstrom": 0.7, "contact_atoms": 90, "contact_atoms_over_3.6_angstrom_from_the_semiconductors": 62, "structure_from_the_learned_potential": {"lattice_angstrom": [[8.308, 0.0, 0.0], [0.0, 8.308, 0.0], [-2.067, 2.074, 47.443]], "species": ["Pd", "Pd", "Pd", "Pd", "Pd", "Pd", "Pd", "Pd", "Be", "Be", "Be", "Be", "Be", "Be", "Be", "Be", "Pd", "Pd", "Pd", "Pd", "Pd", "Pd", "Pd", "Pd", "Ga", "In", "In", "In", "In", "Pd", "As", "As", "As", "As", "Ga", "Ga", "Ga", "Ga", "As", "As", "As", "As", "In", "In", "In", "In", "As", "As", "As", "As", "Ga", "Ga", "Ga", "Ga", "As", "As", "As", "As", "In", "In", "In", "In", "As", "As", "As", "As", "Ga", "Ga", "Ga", "Ga", "As", "As", "As", "As", "In", "In", "In", "In", "As", "As", "As", "As", "Ga", "Ga", "Ga", "Ga", "As", "As", "As", "As", "In", "In", "In", "In", "As", "As", "As", "As", "Ga", "Ga", "Ga", "Ga", "As", "As", "As", "As", "Pd", "In", "In", "In", "In", "Ga", "Pd", "Pd", "Pd", "Pd", "Pd", "Pd", "Pd", "Pd", "Be", "Be", "Be", "Be", "Be", "Be", "Be", "Be", "Pd", "Pd", "Pd", "Pd", "Pd", "Pd", "Pd", "Pd", "Be", "Be", "Be", "Be", "Be", "Be", "Be", "Be", "Pd", "Pd", "Pd", "Pd", "Pd", "Pd", "Pd", "Pd", "Be", "Be", "Be", "Be", "Be", "Be", "Be", "Be", "Pd", "Pd", "Pd", "Pd", "Pd", "Pd", "Pd", "Pd", "Be", "Be", "Be", "Be", "Be", "Be", "Be", "Be"], "cartesian_positions_angstrom": [[4.155, 2.064, -19.642], [8.309, 2.078, -19.64], [8.309, 6.207, -19.639], [4.155, 6.221, -19.642], [6.222, 8.297, -19.636], [2.089, 8.296, -19.639], [2.094, 4.143, -19.604], [6.216, 4.143, -19.599], [8.309, 8.292, -18.24], [2.084, 6.215, -18.209], [6.224, 6.215, -18.208], [2.085, 2.073, -18.209], [6.225, 2.074, -18.208], [8.31, 4.141, -18.205], [4.154, 4.141, -18.177], [4.154, 8.295, -18.149], [8.307, 1.998, -16.929], [8.305, 6.282, -16.924], [4.151, 2.097, -16.912], [6.233, 8.298, -16.908], [2.073, 8.297, -16.908], [4.151, 6.187, -16.91], [6.269, 4.144, -16.821], [2.038, 4.145, -16.824], [8.308, 4.135, -15.323], [6.165, 1.937, -14.974], [2.136, 1.938, -14.973], [6.169, 6.353, -14.972], [2.132, 6.349, -14.972], [8.308, 8.31, -14.728], [8.302, 2.222, -13.262], [4.152, 6.247, -13.253], [4.152, 2.06, -13.252], [8.304, 6.101, -13.26], [8.308, 8.306, -11.947], [4.158, 4.156, -11.912], [4.154, 8.308, -11.862], [0.005, 4.161, -11.667], [2.058, 8.314, -10.535], [6.252, 8.312, -10.536], [6.185, 4.158, -10.454], [2.132, 4.158, -10.454], [2.074, 6.264, -8.887], [6.231, 6.263, -8.886], [2.075, 2.054, -8.886], [6.232, 2.054, -8.887], [-0.001, 6.234, -7.293], [8.308, 2.076, -7.293], [4.153, 6.242, -7.295], [4.154, 2.068, -7.294], [0.0, 0.0, -5.92], [8.308, 4.154, -5.92], [4.154, 0.0, -5.92], [4.154, 4.154, -5.92], [6.231, 8.308, -4.557], [6.231, 4.154, -4.557], [2.077, 0.0, -4.557], [2.077, 4.154, -4.557], [6.231, 6.231, -2.96], [6.231, 2.077, -2.96], [2.077, 6.231, -2.96], [2.077, 2.077, -2.96], [0.0, 6.231, -1.363], [8.308, 2.077, -1.363], [4.154, 6.231, -1.363], [4.154, 2.077, -1.363], [0.0, 0.0, 0.0], [8.308, 4.154, 0.0], [4.154, 0.0, 0.0], [4.154, 4.154, 0.0], [6.231, 8.308, 1.363], [6.231, 4.154, 1.363], [2.077, 0.0, 1.363], [2.077, 4.154, 1.363], [6.231, 6.231, 2.96], [6.231, 2.077, 2.96], [2.077, 6.231, 2.96], [2.077, 2.077, 2.96], [0.0, 6.231, 4.557], [8.308, 2.077, 4.557], [4.154, 6.231, 4.557], [4.154, 2.077, 4.557], [0.0, 0.0, 5.92], [8.308, 4.154, 5.92], [4.154, 0.0, 5.92], [4.154, 4.154, 5.92], [6.229, 8.304, 7.294], [6.222, 4.15, 7.296], [2.08, -0.005, 7.294], [2.087, 4.149, 7.295], [6.202, 2.072, 8.886], [2.1, 2.071, 8.886], [6.202, 6.228, 8.887], [2.101, 6.227, 8.887], [8.306, 2.12, 10.455], [-0.002, 6.173, 10.456], [4.152, 2.051, 10.534], [4.152, 6.242, 10.536], [0.004, 8.301, 11.666], [4.155, 4.146, 11.861], [0.0, 4.146, 11.91], [4.154, 8.3, 11.941], [2.094, 4.138, 13.253], [6.216, 4.138, 13.254], [6.362, 8.289, 13.256], [1.942, 8.288, 13.262], [4.16, 8.293, 14.734], [6.112, 2.12, 14.972], [6.112, 6.157, 14.973], [2.21, 2.122, 14.972], [2.212, 6.153, 14.974], [0.01, 8.297, 15.322], [0.008, 6.257, 16.825], [0.007, 2.027, 16.826], [4.162, 6.223, 16.911], [6.272, 4.143, 16.912], [4.162, 2.059, 16.91], [2.056, 4.143, 16.914], [2.15, 8.296, 16.93], [6.178, 8.296, 16.929], [4.166, 4.14, 18.148], [0.011, 4.142, 18.177], [6.247, 2.072, 18.204], [6.248, 6.211, 18.206], [2.082, 6.21, 18.206], [2.081, 2.071, 18.205], [0.012, 8.295, 18.203], [4.166, 8.294, 18.237], [0.012, 6.2, 19.606], [0.012, 2.079, 19.603], [4.167, 2.073, 19.639], [4.166, 6.206, 19.643], [2.076, 8.293, 19.642], [6.256, 8.293, 19.643], [6.242, 4.139, 19.646], [2.092, 4.139, 19.646], [6.243, 6.218, 20.987], [4.167, 4.14, 20.993], [6.243, 2.062, 20.985], [4.167, 8.294, 20.983], [2.089, 6.218, 20.987], [0.012, 4.14, 20.979], [2.089, 2.061, 20.985], [0.012, 8.294, 20.982], [4.166, 6.219, 22.37], [2.087, 4.141, 22.363], [4.165, 2.062, 22.362], [2.087, 8.294, 22.359], [0.011, 6.217, 22.352], [6.243, 4.141, 22.364], [0.011, 2.064, 22.344], [6.243, 8.294, 22.36], [6.244, 6.217, 23.724], [4.166, 4.14, 23.724], [6.244, 2.062, 23.718], [4.166, 8.294, 23.723], [2.089, 6.217, 23.723], [0.012, 4.141, 23.718], [2.089, 2.063, 23.718], [0.012, 8.294, 23.717], [4.165, 6.217, 25.102], [2.087, 4.141, 25.083], [4.166, 2.063, 25.084], [2.087, 8.293, 25.082], [0.011, 6.218, 25.093], [6.243, 4.141, 25.086], [0.009, 2.063, 25.076], [6.242, 8.293, 25.085], [6.244, 6.216, 26.458], [4.167, 4.14, 26.456], [6.243, 2.062, 26.458], [4.167, 8.294, 26.456], [2.088, 6.216, 26.462], [0.01, 4.14, 26.453], [2.089, 2.062, 26.447], [0.01, 8.294, 26.453]]}, "structure_relaxed_in_r2scan": {"lattice_angstrom": [[8.308, 0.0, 0.0], [0.0, 8.308, 0.0], [-2.064, 2.076, 47.426]], "species": ["Pd", "Pd", "Pd", "Pd", "Pd", "Pd", "Pd", "Pd", "Be", "Be", "Be", "Be", "Be", "Be", "Be", "Be", "Pd", "Pd", "Pd", "Pd", "Pd", "Pd", "Pd", "Pd", "Ga", "In", "In", "In", "In", "Pd", "As", "As", "As", "As", "Ga", "Ga", "Ga", "Ga", "As", "As", "As", "As", "In", "In", "In", "In", "As", "As", "As", "As", "Ga", "Ga", "Ga", "Ga", "As", "As", "As", "As", "In", "In", "In", "In", "As", "As", "As", "As", "Ga", "Ga", "Ga", "Ga", "As", "As", "As", "As", "In", "In", "In", "In", "As", "As", "As", "As", "Ga", "Ga", "Ga", "Ga", "As", "As", "As", "As", "In", "In", "In", "In", "As", "As", "As", "As", "Ga", "Ga", "Ga", "Ga", "As", "As", "As", "As", "Pd", "In", "In", "In", "In", "Ga", "Pd", "Pd", "Pd", "Pd", "Pd", "Pd", "Pd", "Pd", "Be", "Be", "Be", "Be", "Be", "Be", "Be", "Be", "Pd", "Pd", "Pd", "Pd", "Pd", "Pd", "Pd", "Pd", "Be", "Be", "Be", "Be", "Be", "Be", "Be", "Be", "Pd", "Pd", "Pd", "Pd", "Pd", "Pd", "Pd", "Pd", "Be", "Be", "Be", "Be", "Be", "Be", "Be", "Be", "Pd", "Pd", "Pd", "Pd", "Pd", "Pd", "Pd", "Pd", "Be", "Be", "Be", "Be", "Be", "Be", "Be", "Be"], "cartesian_positions_angstrom": [[4.153, 2.061, -19.659], [8.308, 2.075, -19.641], [8.308, 6.21, -19.643], [4.152, 6.222, -19.66], [6.224, 8.297, -19.644], [2.083, 8.298, -19.647], [2.089, 4.142, -19.619], [6.218, 4.142, -19.617], [8.309, 8.295, -18.286], [2.076, 6.22, -18.239], [6.229, 6.219, -18.239], [2.075, 2.068, -18.237], [6.231, 2.068, -18.236], [8.309, 4.142, -18.255], [4.152, 4.141, -18.213], [4.152, 8.296, -18.196], [8.306, 2.014, -16.923], [8.306, 6.267, -16.924], [4.153, 2.09, -16.949], [6.234, 8.297, -16.919], [2.071, 8.298, -16.92], [4.152, 6.194, -16.949], [6.265, 4.145, -16.85], [2.04, 4.144, -16.85], [8.305, 4.14, -15.337], [6.126, 1.944, -14.992], [2.181, 1.947, -14.992], [6.129, 6.346, -14.992], [2.177, 6.344, -14.992], [8.31, 8.31, -14.597], [8.307, 2.305, -13.316], [4.154, 6.234, -13.211], [4.154, 2.074, -13.209], [8.308, 6.005, -13.317], [8.31, 8.306, -12.005], [4.155, 4.155, -11.886], [4.155, 8.308, -11.862], [0.0, 4.155, -11.631], [2.039, 8.31, -10.549], [6.271, 8.309, -10.549], [6.177, 4.155, -10.422], [2.132, 4.156, -10.423], [2.073, 6.267, -8.887], [6.235, 6.267, -8.886], [2.073, 2.044, -8.886], [6.235, 2.043, -8.887], [-0.0, 6.236, -7.283], [8.308, 2.073, -7.283], [4.154, 6.249, -7.287], [4.154, 2.06, -7.287], [0.0, 0.0, -5.92], [8.308, 4.154, -5.92], [4.154, 0.0, -5.92], [4.154, 4.154, -5.92], [6.231, 8.308, -4.557], [6.231, 4.154, -4.557], [2.077, 0.0, -4.557], [2.077, 4.154, -4.557], [6.231, 6.231, -2.96], [6.231, 2.077, -2.96], [2.077, 6.231, -2.96], [2.077, 2.077, -2.96], [0.0, 6.231, -1.363], [8.308, 2.077, -1.363], [4.154, 6.231, -1.363], [4.154, 2.077, -1.363], [0.0, 0.0, 0.0], [8.308, 4.154, 0.0], [4.154, 0.0, 0.0], [4.154, 4.154, 0.0], [6.231, 8.308, 1.363], [6.231, 4.154, 1.363], [2.077, 0.0, 1.363], [2.077, 4.154, 1.363], [6.231, 6.231, 2.96], [6.231, 2.077, 2.96], [2.077, 6.231, 2.96], [2.077, 2.077, 2.96], [0.0, 6.231, 4.557], [8.308, 2.077, 4.557], [4.154, 6.231, 4.557], [4.154, 2.077, 4.557], [0.0, 0.0, 5.92], [8.308, 4.154, 5.92], [4.154, 0.0, 5.92], [4.154, 4.154, 5.92], [6.227, 8.305, 7.284], [6.214, 4.151, 7.288], [2.082, -0.004, 7.284], [2.094, 4.15, 7.288], [6.196, 2.068, 8.887], [2.111, 2.068, 8.888], [6.197, 6.232, 8.888], [2.111, 6.231, 8.888], [8.308, 2.123, 10.424], [-0.0, 6.17, 10.425], [4.154, 2.029, 10.55], [4.154, 6.262, 10.549], [0.002, 8.301, 11.636], [4.155, 4.145, 11.864], [0.001, 4.146, 11.886], [4.156, 8.298, 12.007], [2.081, 4.143, 13.21], [6.23, 4.143, 13.213], [6.456, 8.297, 13.319], [1.851, 8.297, 13.32], [4.151, 8.295, 14.604], [6.115, 2.167, 14.994], [6.115, 6.117, 14.996], [2.209, 2.171, 14.996], [2.208, 6.113, 14.996], [0.011, 8.298, 15.342], [0.009, 6.255, 16.855], [0.008, 2.029, 16.855], [4.163, 6.223, 16.925], [6.267, 4.142, 16.954], [4.164, 2.061, 16.924], [2.062, 4.141, 16.955], [2.138, 8.297, 16.927], [6.193, 8.297, 16.928], [4.165, 4.142, 18.201], [0.012, 4.143, 18.219], [6.242, 2.065, 18.243], [6.242, 6.218, 18.244], [2.085, 6.22, 18.243], [2.085, 2.063, 18.241], [0.011, 8.294, 18.26], [4.165, 8.294, 18.291], [0.012, 6.206, 19.625], [0.011, 2.076, 19.623], [4.164, 2.07, 19.65], [4.164, 6.211, 19.653], [2.078, 8.295, 19.646], [6.252, 8.294, 19.648], [6.24, 4.142, 19.666], [2.092, 4.142, 19.665], [6.241, 6.221, 20.983], [4.169, 4.138, 21.004], [6.24, 2.06, 20.983], [4.167, 8.297, 20.988], [2.09, 6.221, 20.984], [0.009, 4.138, 20.993], [2.09, 2.06, 20.982], [0.01, 8.297, 20.99], [4.166, 6.217, 22.367], [2.088, 4.143, 22.364], [4.164, 2.064, 22.362], [2.089, 8.292, 22.355], [0.011, 6.216, 22.354], [6.244, 4.141, 22.37], [0.012, 2.065, 22.349], [6.242, 8.294, 22.36], [6.244, 6.218, 23.717], [4.167, 4.142, 23.725], [6.244, 2.063, 23.71], [4.166, 8.293, 23.723], [2.087, 6.217, 23.712], [0.012, 4.142, 23.721], [2.087, 2.062, 23.709], [0.011, 8.293, 23.716], [4.164, 6.217, 25.084], [2.086, 4.141, 25.069], [4.165, 2.065, 25.071], [2.088, 8.294, 25.063], [0.013, 6.218, 25.079], [6.245, 4.14, 25.078], [0.012, 2.063, 25.066], [6.244, 8.295, 25.072], [6.24, 6.219, 26.443], [4.17, 4.139, 26.45], [6.24, 2.061, 26.445], [4.169, 8.298, 26.45], [2.091, 6.22, 26.44], [0.008, 4.14, 26.449], [2.092, 2.06, 26.428], [0.008, 8.296, 26.45]]}}], "notes_on_the_results": {"notes": ["in cell 2 the two interfaces together are rich in the semiconductor's anions, as the search could choose among a face's endings and add atoms; a real contact with fewer to draw on could have another barrier", "the chemical potentials given are in the middle of the range that the two crystals allow; the search could add or remove atoms at those, as if from a reservoir, and the interface energy includes what that gained; had the two crystals been their only source, with pure elements left over, the same cells would give about 1.8 J/m², or less if those elements reacted in turn", "at electron barriers under 0.17 eV the Fermi level is inside r²SCAN's own conduction band, whose electrons may hold the barrier up", "the calculated gap is 0.2 to 0.4 eV narrower than the measured one"]}, "run_times": ["structure search with the learned potential PET-MAD, 5 runs (153 to 176 atoms): 653 to 1,357 s each on 16 vCPUs (AMD EPYC).", "r²SCAN relaxation in our DFT code, 3 runs (153 to 176 atoms): 180 to 228 s each on 16 vCPUs (AMD EPYC, Intel Xeon).", "r²SCAN single point in our DFT code (167 atoms): 376 s on 60 vCPUs (AMD EPYC).", "r²SCAN single point in our DFT code (153 atoms): 265 s on 16 vCPUs (AMD EPYC).", "r²SCAN single point in our DFT code (176 atoms): 228 s on 60 vCPUs (AMD EPYC)."]}